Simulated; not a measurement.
{"subject": "A step of wet etching: the Si–C bond of Si(OH)₃–C≡CH, attacked in water by HF, with 3 further water molecules", "context": "The cluster is a free molecule that stands for one site of a low-k film, as made or after a plasma, with no lattice to hold it. The etchant is met in dilute HF. Clusters and etchants are crossed systematically, so this needn't be a workable etch, and one step's rate isn't a film's etch rate.", "cluster_smiles": "C#[C:2][Si:1](O)(O)O", "etchant_smiles": "[FH:3]", "numbered_atoms": "1 is the centre, 2 leaves it, and 3 or an atom like it attacks. Protons on N, O, S and halogens are free to move, so the names are of the starting forms.", "total_charge": 0, "method": {"search": "A learned potential (OrbMol-v2), with a correction for the solvent that we fitted to DFT, searched at random for the complexes, intermediates and saddles, with protons passing directly or by way of the other molecules. It kept only paths on which the named etchant breaks the named bond, though a water may bind the centre too, and which leave the cluster's other bonds whole. So an attack by another of the molecules, on another bond or on a capping group may be faster. Most of that search ran on a quicker network that we taught to copy the potential, which then refined the lowest. All structures are closed shells, so no path by way of radicals, or of the solid's own electrons and holes, was searched.", "structures_and_vibrations": "B3LYP-D4 in PySCF, in a C-PCM continuum of water with SMD's radii (but at least 2 Å for metals), then converged the lowest candidates, followed each saddle downhill to both its ends by relaxations in short steps, and gave the vibrations, by differences of its forces. Its basis is def2-SVP on H to F, and def2-TZVP on heavier atoms without the main groups' f functions, with diffuse functions on N, chalcogens and halogens. Every structure, vibration and energy here is from DFT or beyond. ", "energies": "Final energies are single points by PySCF, in the def2-TZVPD basis with density fitting, in SMD's continuum of water at 25 °C, with SMD18's radii for Br and I and at least 2 Å for each metal. Elements past Kr have def2's scalar-relativistic core potentials, and there is no other relativity, no spin–orbit coupling and no counterpoise correction. The second continuum is C-PCM, with 1.2 times the van der Waals radii (1.32 Å for H, and at least 2.4 Å for metals) and no surface tensions. The values in a vacuum are on the same structures. There most ions with two or more negative charges don't bind their last electrons, which only the basis holds in. CCSD(T) is a composite estimate of its basis limit in a vacuum, with ωB97M-V's solvation energy added: Hartree–Fock in quadruple zeta, MP2's correlation extrapolated from triple and quadruple zeta (both by PySCF), and Psi4's DLPNO-CCSD(T) less its local MP2 in triple zeta, with its normal cut-offs, but for a tight one on pairs and looser ones on triples. The bases are jun-cc-pV(n+d)Z for H, B to F and Al to Cl, cc-pwCVnZ for the d block, and aug-cc-pwCVnZ less its highest diffuse shell for the heavier p block, with core potentials from Cu on. The d block's outer cores and the heavier p block's d shells are correlated, and other cores are frozen. On 14 small reactions of ours, the local approximation was 0.014 eV (0.6% of their mean size) from canonical CCSD(T) on average, and at most 0.04 eV (3%), and bound every complex a little too weakly.", "charges_and_bond_orders": "Charges, Wiberg's bond orders (both in intrinsic atomic orbitals) and frontier levels are ωB97M-V's in SMD. Atoms are numbered by their lines in that point's own structure, and angles are in degrees.", "free_energies": "A free energy adds to each method's energy the zero-point and thermal terms of a rigid rotor and harmonic oscillator, with Grimme's free-rotor entropy for soft modes, at 1 mol/L. Each state is the lowest arrangement that was found for it, with no symmetry number or entropy of conformers, so values are for one bond. Changes of conformer and of hydrogen bonds, the moves of protons away from an intermediate's centre or within the reactants' and products' complexes, and a metal's uptake of water are all taken to be fast.", "barriers_and_rates": "The barrier is the largest rise in free energy along the path, from the separate reactants, their complex, or any intermediate that is reached before that rise's top. B3LYP-D4, with estimated thermal terms, judges which minima off the path are so reached. But where such a minimum seemed deep enough to raise the barrier, and its way in lay within about 30 kJ/mol of that top, ωB97M-V at 25 °C settles it for all methods. Every method's barrier is along the path that is lowest by ωB97M-V, which needn't be its own lowest. Rates are Eyring's, with no tunnelling or recrossing. The continuum is that of pure water at 25 °C at every temperature, which is a rough stand-in for a hot or concentrated bath, and its own entropy is counted in the energy. Bringing molecules together costs a gas's entropy here, so a barrier from the separate reactants probably grows too fast with temperature, by roughly 15 kJ/mol in 100 K, and these rates give no reliable activation energy."}, "known_errors": "These calculations missed their check against measurements, in every method. On 31 measured rates of molecules in water, ωB97M-V's barriers are 13 kJ/mol (17%) off on average, which is over a hundredfold in rate. It orders 49 of 53 clearly different pairs of molecules' rates rightly, but its differences are about as far off as the measured ones are large. Against 19 etch rates of Si, Ge and their compounds, each taken as one site's barrier, it's 27 kJ/mol (30%) off, and orders only 16 of 21 clear pairs rightly, so it doesn't predict selectivities. Its 22 activation energies are 30 kJ/mol (51%) too low on average. No molecule tested an oxidation, fluoride's attack on Si, or any bond of Si or Ge but Si–O, and nothing tested HfO₂, ZrO₂, a low-k film or any III–V compound but AlN. In our own tests, three new searches in place of the one, with an earlier and less thorough way of following them up, moved 102 barriers by 4 kJ/mol (6%) on average, 13 of them by over 10, and by at most 26. Converging and vibrating the structures again in a triple-zeta basis on every atom moved 21 smaller cases' barriers by 1.2 kJ/mol (1.4%) on average, and by at most 4. The forces leave out the grid's response. Adding it, on a finer grid, moved 34 structures' free energies by 0.3 kJ/mol on average (0.4% of a typical barrier), and by at most 3.", "separate_reactants": {"about": "The zero of every level is the cluster alone at 1 mol/L, and the etchant together with its waters at 1 mol/L, each in the continuum.", "cluster": {"centre": "Si3", "centre's_charge": 1.88, "centre's_neighbours": [{"atoms": "Si3–C2", "group": "C(C), which leaves", "length_ang": 1.821, "bond_order": 0.73, "charge": -0.52}, {"atoms": "Si3–O4", "group": "OH", "length_ang": 1.633, "bond_order": 0.76, "charge": -0.91, "hydrogen_bonds_accepted": 0, "angle_from_the_leaving_atom": 111}, {"atoms": "Si3–O5", "group": "OH", "length_ang": 1.633, "bond_order": 0.76, "charge": -0.91, "hydrogen_bonds_accepted": 0, "angle_from_the_leaving_atom": 111}, {"atoms": "Si3–O6", "group": "OH", "length_ang": 1.633, "bond_order": 0.76, "charge": -0.91, "hydrogen_bonds_accepted": 0, "angle_from_the_leaving_atom": 111}], "highest_filled_eV": -10.763, "lowest_empty_eV": 0.729}, "etchant_with_its_waters": {"molecules": "HF + 3 H₂O", "highest_filled_eV": -11.694}}, "mechanism": "associative: the centre takes a new group, and the bond breaks afterwards", "lowest_path_found": [{"point": "the reactants' complex", "molecules": "SiC₂H₄O₃ + HF + 3 H₂O", "free_energy_at_25_C_kJ_per_mol": {"ωB97M-V": 17.1, "PBE0-D3(BJ)": 11.8, "r²SCAN-D4": 11.0, "LC-ωPBE-D3(BJ)": 16.6, "CCSD(T)": 20.7, "ωB97M-V in C-PCM": 17.5}, "energy_without_thermal_terms_by_ωB97M-V_kJ_per_mol": -36.3, "centre": "Si3", "centre's_charge": 1.84, "centre's_neighbours": [{"atoms": "Si3–C2", "group": "C(C), which leaves", "length_ang": 1.822, "bond_order": 0.76, "charge": -0.49}, {"atoms": "Si3–O4", "group": "OH", "length_ang": 1.623, "bond_order": 0.79, "charge": -0.93, "hydrogen_bonds_accepted": 0, "angle_from_the_leaving_atom": 108}, {"atoms": "Si3–O5", "group": "OH", "length_ang": 1.627, "bond_order": 0.8, "charge": -0.93, "hydrogen_bonds_accepted": 0, "angle_from_the_leaving_atom": 107}, {"atoms": "Si3–O6", "group": "OH", "length_ang": 1.654, "bond_order": 0.7, "charge": -0.89, "hydrogen_bonds_accepted": 1, "angle_from_the_leaving_atom": 110}]}, {"point": "saddle 1", "what": "Between the two ends of its descents, Si3–F7 forms, H15 moves from F7 to O9 and H18 moves from O9 to O10.", "unstable_mode_per_cm": "153i", "that_mode_mostly_changes": ["Si3–F7", "F7–H15"], "free_energy_at_25_C_kJ_per_mol": {"ωB97M-V": 54.3, "PBE0-D3(BJ)": 55.5, "r²SCAN-D4": 48.2, "LC-ωPBE-D3(BJ)": 54.9, "CCSD(T)": 65.5, "ωB97M-V in C-PCM": 67.4}, "energy_without_thermal_terms_by_ωB97M-V_kJ_per_mol": -7.5, "centre": "Si3", "centre's_charge": 1.82, "centre's_neighbours": [{"atoms": "Si3–C2", "group": "C(C), which leaves", "length_ang": 1.839, "bond_order": 0.71, "charge": -0.48}, {"atoms": "Si3–O4", "group": "OH", "length_ang": 1.686, "bond_order": 0.65, "charge": -0.94, "hydrogen_bonds_accepted": 0, "angle_from_the_leaving_atom": 100}, {"atoms": "Si3–O5", "group": "OH", "length_ang": 1.655, "bond_order": 0.74, "charge": -0.91, "hydrogen_bonds_accepted": 0, "angle_from_the_leaving_atom": 116}, {"atoms": "Si3–O6", "group": "OH", "length_ang": 1.666, "bond_order": 0.7, "charge": -0.88, "hydrogen_bonds_accepted": 1, "angle_from_the_leaving_atom": 118}, {"atoms": "Si3–F7", "group": "F", "length_ang": 2.094, "bond_order": 0.25, "charge": -0.63, "hydrogen_bonds_accepted": 1, "angle_from_the_leaving_atom": 83}], "other_changing_bonds": [{"atoms": "F7–H15", "length_ang": 1.357, "bond_order": 0.24}, {"atoms": "O9–H15", "length_ang": 1.061, "bond_order": 0.59}, {"atoms": "O9–H18", "length_ang": 1.059, "bond_order": 0.59}, {"atoms": "O10–H18", "length_ang": 1.445, "bond_order": 0.24}]}, {"point": "intermediate 1", "what": "an adduct", "molecules": "SiC₂H₄O₃F⁻ + H₃O⁺ + 2 H₂O", "free_energy_at_25_C_kJ_per_mol": {"ωB97M-V": 34.8, "PBE0-D3(BJ)": 33.1, "r²SCAN-D4": 26.4, "LC-ωPBE-D3(BJ)": 35.7, "CCSD(T)": 40.4, "ωB97M-V in C-PCM": 38.5}, "energy_without_thermal_terms_by_ωB97M-V_kJ_per_mol": -36.3, "centre": "Si3", "centre's_charge": 1.82, "centre's_neighbours": [{"atoms": "Si3–C2", "group": "C(C), which leaves", "length_ang": 1.854, "bond_order": 0.71, "charge": -0.47}, {"atoms": "Si3–O4", "group": "OH", "length_ang": 1.685, "bond_order": 0.69, "charge": -0.88, "hydrogen_bonds_accepted": 1, "angle_from_the_leaving_atom": 121}, {"atoms": "Si3–O5", "group": "OH", "length_ang": 1.688, "bond_order": 0.68, "charge": -0.88, "hydrogen_bonds_accepted": 1, "angle_from_the_leaving_atom": 118}, {"atoms": "Si3–O6", "group": "OH", "length_ang": 1.783, "bond_order": 0.51, "charge": -0.84, "hydrogen_bonds_accepted": 1, "angle_from_the_leaving_atom": 92}, {"atoms": "Si3–F7", "group": "F", "length_ang": 1.738, "bond_order": 0.47, "charge": -0.66, "hydrogen_bonds_accepted": 0, "angle_from_the_leaving_atom": 90}]}, {"point": "saddle 2", "what": "Between the two ends of its descents, Si3–C2 breaks, H16 moves from O10 to O9 and H18 moves from O9 to C2.", "unstable_mode_per_cm": "160i", "that_mode_mostly_changes": ["C2–Si3"], "free_energy_at_25_C_kJ_per_mol": {"ωB97M-V": 80.7, "PBE0-D3(BJ)": 82.6, "r²SCAN-D4": 75.2, "LC-ωPBE-D3(BJ)": 92.7, "CCSD(T)": 91.7, "ωB97M-V in C-PCM": 94.6}, "energy_without_thermal_terms_by_ωB97M-V_kJ_per_mol": 18.2, "centre": "Si3", "centre's_charge": 1.95, "centre's_neighbours": [{"atoms": "Si3–C2", "group": "C(C), which leaves", "length_ang": 2.684, "bond_order": 0.18, "charge": -0.58}, {"atoms": "Si3–O4", "group": "OH", "length_ang": 1.652, "bond_order": 0.71, "charge": -0.88, "hydrogen_bonds_accepted": 1, "angle_from_the_leaving_atom": 81}, {"atoms": "Si3–O5", "group": "OH", "length_ang": 1.647, "bond_order": 0.72, "charge": -0.89, "hydrogen_bonds_accepted": 1, "angle_from_the_leaving_atom": 81}, {"atoms": "Si3–O6", "group": "OH", "length_ang": 1.632, "bond_order": 0.77, "charge": -0.9, "hydrogen_bonds_accepted": 0, "angle_from_the_leaving_atom": 79}, {"atoms": "Si3–F7", "group": "F", "length_ang": 1.621, "bond_order": 0.59, "charge": -0.6, "hydrogen_bonds_accepted": 0, "angle_from_the_leaving_atom": 180}], "other_changing_bonds": [{"atoms": "C2–H18", "length_ang": 1.852, "bond_order": 0.13}, {"atoms": "O9–H16", "length_ang": 1.45, "bond_order": 0.24}, {"atoms": "O10–H16", "length_ang": 1.059, "bond_order": 0.59}]}, {"point": "the products' complex", "molecules": "SiH₃O₃F + C₂H₂ + 3 H₂O", "free_energy_at_25_C_kJ_per_mol": {"ωB97M-V": -68.9, "PBE0-D3(BJ)": -61.6, "r²SCAN-D4": -66.2, "LC-ωPBE-D3(BJ)": -63.8, "CCSD(T)": -69.5, "ωB97M-V in C-PCM": -64.5}, "energy_without_thermal_terms_by_ωB97M-V_kJ_per_mol": -116.1, "centre": "Si3", "centre's_charge": 2.0, "centre's_neighbours": [{"atoms": "Si3–C2", "group": "CH(C), which leaves", "length_ang": 3.822, "bond_order": 0, "charge": -0.24}, {"atoms": "Si3–O4", "group": "OH", "length_ang": 1.614, "bond_order": 0.8, "charge": -0.95, "hydrogen_bonds_accepted": 0}, {"atoms": "Si3–O5", "group": "OH", "length_ang": 1.632, "bond_order": 0.75, "charge": -0.91, "hydrogen_bonds_accepted": 0}, {"atoms": "Si3–O6", "group": "OH", "length_ang": 1.621, "bond_order": 0.78, "charge": -0.94, "hydrogen_bonds_accepted": 0}, {"atoms": "Si3–F7", "group": "F", "length_ang": 1.611, "bond_order": 0.61, "charge": -0.59, "hydrogen_bonds_accepted": 0}]}], "barrier": {"at_25_C_kJ_per_mol": {"ωB97M-V": 80.7, "PBE0-D3(BJ)": 82.6, "r²SCAN-D4": 75.2, "LC-ωPBE-D3(BJ)": 92.7, "CCSD(T)": 91.7, "ωB97M-V in C-PCM": 94.6}, "range_over_the_methods_kJ_per_mol": 19.4, "that_range_as_percent_of_ωB97M-V's_barrier": 24, "by_ωB97M-V_it_runs": "from the separate reactants to saddle 2", "its_parts_by_ωB97M-V_kJ_per_mol": {"energy_in_a_vacuum": 22.0, "the_continuum": -3.8, "zero_point_energy": 10.6, "thermal_enthalpy": -2.5, "minus_T_times_entropy": 54.4}, "the_same_rise_by_the_structures'_B3LYP-D4_kJ_per_mol": 108.1}, "rates": [{"celsius": 25, "barrier_by_ωB97M-V_kJ_per_mol": 80.7, "log10_of_the_rate_per_second_with_1_mol_per_L_of_etchant": {"ωB97M-V": -1.3, "PBE0-D3(BJ)": -1.7, "r²SCAN-D4": -0.4, "LC-ωPBE-D3(BJ)": -3.4, "CCSD(T)": -3.3, "ωB97M-V in C-PCM": -3.8}, "log10_of_the_dilute_rate_constant_from_the_separate_reactants_by_ωB97M-V_L_per_mol_s": -1.3}, {"celsius": 80, "barrier_by_ωB97M-V_kJ_per_mol": 91.3, "log10_of_the_rate_per_second_with_1_mol_per_L_of_etchant": {"ωB97M-V": -0.6, "PBE0-D3(BJ)": -0.9, "r²SCAN-D4": 0.2, "LC-ωPBE-D3(BJ)": -2.4, "CCSD(T)": -2.3, "ωB97M-V in C-PCM": -2.7}}], "net_reaction": {"about": "That bond's reaction with the neutral reagent, between separate molecules in the continuum with no explicit water, each at 1 mol/L but for water, which is pure. Against eight measured equilibria, ωB97M-V's net reactions are 28 kJ/mol (109%) too favourable for the four in which HF replaces a borate's OH, and 6 (47%) off on average for the rest. Against the NBS tables (Wagman et al., J. Phys. Chem. Ref. Data 11, Suppl. 2, 1982), ωB97M-V in SMD hydrates a lone HF 14 kJ/mol (43%) too weakly, and a water 4 kJ/mol (16%) too strongly, which by itself makes the side with HF too high.", "smiles": "C#C[Si](O)(O)O + F >> C#C + O[Si](O)(O)F", "free_energy_at_25_C_kJ_per_mol": {"ωB97M-V": -103.0, "PBE0-D3(BJ)": -93.7, "r²SCAN-D4": -102.7, "LC-ωPBE-D3(BJ)": -99.8, "CCSD(T)": -102.0, "ωB97M-V in C-PCM": -104.7}, "energy_without_thermal_terms_by_ωB97M-V_kJ_per_mol": -102.6}, "other_saddles_or_held_points": {"about": "These are the structures' own B3LYP-D4 energies, with no thermal terms, above the reactants' complex. None is on the paths above.", "list": [{"between": ["the reactants' complex", "an adduct"], "is_a_saddle": true, "energy_kJ_per_mol": 59.2, "changing_bonds_ang": ["Si–F 2.15", "F–H 1.24", "O–H 1.13", "O–H 1.03", "O–H 1.54"]}, {"between": ["an intermediate with the bond broken and a new group on the centre", "an adduct"], "is_a_saddle": true, "energy_kJ_per_mol": 112.3, "changing_bonds_ang": ["C–Si 2.69", "O–H 1.50", "O–H 1.04"]}, {"between": ["the products' complex", "an adduct"], "is_a_saddle": true, "energy_kJ_per_mol": 113.0, "changing_bonds_ang": ["C–Si 2.85", "C–H 2.06", "O–H 1.50", "O–H 1.04"]}]}, "starts_in_the_search": 8159, "series": ["Si(OH)₃ bound to an organic group, in which what changes is the group that leaves", "Si(OH)₃–C≡CH with each etchant"], "structures_ang": {"the separate cluster": ["C 1.731 1.353 0.964", "C 0.851 0.666 0.475", "Si -0.462 -0.362 -0.255", "O -1.790 0.532 -0.579", "O 0.041 -1.044 -1.651", "O -0.898 -1.560 0.766", "H 2.510 1.961 1.398", "H -1.710 1.332 -1.121", "H 0.880 -1.531 -1.673", "H -1.154 -1.346 1.676"], "the reactants' complex": ["C -2.172 1.990 -3.447", "C -1.567 1.504 -2.507", "Si -0.688 0.784 -1.084", "O -0.560 -0.815 -1.326", "O 0.731 1.569 -0.957", "O -1.605 0.965 0.282", "F 2.114 1.282 1.274", "O 1.551 -2.256 -0.402", "O 1.484 -0.888 1.957", "O -1.140 -0.752 2.419", "H -2.706 2.421 -4.280", "H 0.218 -1.333 -1.001", "H 1.268 1.492 -0.129", "H -1.819 1.862 0.583", "H 1.831 0.279 1.607", "H 2.369 -2.141 -0.912", "H 1.397 -3.214 -0.377", "H 1.550 -1.456 1.148", "H 0.509 -0.860 2.185", "H -1.400 -0.116 1.714", "H -1.367 -0.316 3.254"], "saddle 1": ["C 0.420 -2.063 1.219", "C -0.423 -1.302 0.776", "Si -1.734 -0.216 0.078", "O -2.426 -1.270 -1.042", "O -3.062 0.037 1.034", "O -1.289 0.890 -1.085", "F -0.881 1.205 1.357", "O 0.936 0.223 -2.592", "O 1.496 1.636 1.283", "O 2.586 0.221 -0.471", "H 1.167 -2.735 1.610", "H -2.776 -2.095 -0.679", "H -2.898 0.627 1.784", "H -0.948 1.720 -0.719", "H 0.457 1.430 1.336", "H 0.074 0.408 -2.152", "H 0.828 -0.647 -3.006", "H 1.948 1.021 0.549", "H 1.895 1.420 2.144", "H 1.998 0.182 -1.278", "H 2.633 -0.693 -0.148"], "intermediate 1": ["C 2.541 2.737 -1.747", "C 1.732 1.859 -1.493", "Si 0.497 0.536 -1.090", "O 0.984 -1.056 -0.833", "O -1.132 0.970 -0.987", "O 0.701 0.807 0.661", "F 0.306 0.204 -2.785", "O -0.622 -0.551 2.251", "O 0.281 -2.738 1.202", "O -2.799 0.051 0.983", "H 3.256 3.512 -1.971", "H 1.003 -1.575 -1.650", "H -1.584 0.955 -1.844", "H 0.644 1.739 0.921", "H -0.329 -1.487 1.984", "H -0.022 0.071 1.605", "H -1.556 -0.416 1.871", "H 1.067 -3.108 1.634", "H 0.622 -2.203 0.440", "H -2.275 0.388 0.212", "H -3.314 -0.696 0.639"], "saddle 2": ["C -1.873 -2.603 0.957", "C -1.196 -1.640 0.579", "Si 1.380 -0.961 0.254", "O 0.858 -0.718 -1.295", "O 0.953 0.184 1.358", "O 1.524 -2.506 0.760", "F 2.939 -0.558 0.070", "O 1.104 2.819 0.426", "O -2.099 0.893 -0.392", "O -0.116 1.837 -1.592", "H -2.473 -3.438 1.285", "H -0.039 -1.075 -1.423", "H 0.020 0.095 1.623", "H 0.658 -2.918 0.938", "H 1.177 1.961 0.904", "H -1.005 1.492 -1.133", "H 2.016 3.111 0.270", "H -1.764 0.006 -0.054", "H -2.859 0.685 -0.958", "H 0.398 2.335 -0.846", "H 0.395 0.997 -1.730"], "the products' complex": ["C -2.573 1.519 -1.230", "C -2.027 0.547 -1.706", "Si -0.968 -1.022 1.615", "O -0.499 -1.956 0.384", "O -2.533 -0.601 1.418", "O 0.040 0.206 1.933", "F -0.994 -1.865 2.988", "O 0.616 1.835 -0.141", "O 2.048 -2.174 -0.254", "O 2.589 0.268 -1.317", "H -3.063 2.385 -0.812", "H 0.477 -2.051 0.170", "H -2.767 -0.144 0.592", "H 0.275 0.838 1.205", "H 1.933 0.885 -0.919", "H 2.609 -2.310 0.525", "H -0.199 1.845 -0.675", "H 2.311 -1.287 -0.615", "H -1.542 -0.318 -2.131", "H 3.455 0.634 -1.081", "H 0.811 2.767 0.051"]}, "run_times": ["search by a learned potential (OrbMol-v2) plus a model of solvation, 2 runs (11 to 21 atoms): 238 to 1,292 s each on 16 vCPUs (AMD EPYC).", "convergence of saddles, with the descents to their ends, by B3LYP-D4 in C-PCM water, in PySCF, 7 runs (21 atoms): 280 to 1,723 s each on 8 vCPUs (AMD EPYC).", "relaxation of the lowest candidates by B3LYP-D4 in C-PCM water, in PySCF, 3 runs (21 atoms): 209 to 700 s each on 8 vCPUs (AMD EPYC, Intel Xeon).", "vibrations by B3LYP-D4 in C-PCM water, in PySCF, 5 runs (21 atoms): 306 to 434 s each on 16 vCPUs (AMD EPYC, Intel Xeon).", "def2-TZVPD single points in PySCF, in four functionals in SMD water, and in ωB97M-V also in C-PCM and a vacuum, 13 runs (2 to 21 atoms): 11 to 754 s each on 4 vCPUs (AMD EPYC, Intel Xeon).", "search by a learned potential (OrbMol-v2) plus a model of solvation, 4 runs (2 to 10 atoms): 11 to 142 s each on 4 vCPUs (AMD EPYC).", "relaxation of the lowest candidates by B3LYP-D4 in C-PCM water, in PySCF, 5 runs (2 to 11 atoms): 12 to 117 s each on 4 vCPUs (AMD EPYC).", "vibrations by B3LYP-D4 in C-PCM water, in PySCF, 5 runs (2 to 11 atoms): 7 to 124 s each on 4 vCPUs (AMD EPYC, Intel Xeon)."]}